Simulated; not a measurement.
{"series": "Fluorite oxides with 2 Gd on cation sites and 1 anion vacancy, in a cell of 32 formula units, as a (001) film at +1% strain", "what_changes": "the host", "about": "These values are gathered from the members' own records, and the series may have further members that aren't given here. A pair of members is compared in the methods that have both. The methods disagree on it if two put it in opposite orders, each by more than any stated margin, and it's otherwise too close to tell if one is within that margin. Signs are counted likewise. A percentage is null where the mean size is within the margin. Agreement between methods doesn't show that they're right.", "quantities": [{"quantity": "the monoclinic (P2₁/c) phase's energy over that of the polar phase in the film's named orientation, in meV per formula unit"}, {"quantity": "the tetragonal (P4₂/nmc) phase's energy over that of the polar phase in the film's named orientation, in meV per formula unit"}, {"quantity": "the best-oriented polar phase's energy over that of the polar phase in the film's named orientation, in meV per formula unit"}, {"quantity": "the polar phase's gap, in eV", "methods_and_checks": ["DFT, from structures that the learned potential PET-MAD proposed. Each semilocal functional has its own relaxations, and any other method is a single point on those of r²SCAN+rVV10. A film is a bulk cell, strained from its own composition's stress-free polar phase. The gap counts a defect's level. The nearest checks against measurements follow. The HSE06 gap, against a film of Hf0.5Zr0.5O2: 6% too high on 1 value (mark 10%). This met our marks."], "members": [{"member": "Hf0.5Zr0.5O2", "r²SCAN+rVV10": 3.76, "r²SCAN": 3.83, "PBEsol": 3.37, "LDA": 3.33, "HSE06": 4.86}, {"member": "HfO2", "r²SCAN+rVV10": 3.8, "r²SCAN": 3.89, "PBEsol": 3.4, "LDA": 3.36, "HSE06": 4.91}, {"member": "ZrO2", "r²SCAN+rVV10": 3.91, "r²SCAN": 3.96, "PBEsol": 3.47, "LDA": 3.46, "HSE06": 5.0}], "agreement": {"margin": 0.03, "all methods": {"on_each_member's_sign": {"agree": 3, "disagree": 0}, "on_each_pair's_order": {"agree": 2, "disagree": 0, "too_close_to_tell": 1}}, "r²SCAN against r²SCAN+rVV10": {"on_each_member's_sign": {"agree": 3, "disagree": 0}, "on_each_pair's_order": {"agree": 3, "disagree": 0}, "mean_difference": 0.07, "mean_absolute_difference_as_percent_of_the_mean_size": 1.8, "mean_absolute_difference_in_changes_between_members_as_percent_of_their_mean_size": 26.7}, "PBEsol against r²SCAN+rVV10": {"on_each_member's_sign": {"agree": 3, "disagree": 0}, "on_each_pair's_order": {"agree": 2, "disagree": 0, "too_close_to_tell": 1}, "mean_difference": -0.41, "mean_absolute_difference_as_percent_of_the_mean_size": 10.7, "mean_absolute_difference_in_changes_between_members_as_percent_of_their_mean_size": 33.3}, "LDA against r²SCAN+rVV10": {"on_each_member's_sign": {"agree": 3, "disagree": 0}, "on_each_pair's_order": {"agree": 2, "disagree": 0, "too_close_to_tell": 1}, "mean_difference": -0.44, "mean_absolute_difference_as_percent_of_the_mean_size": 11.5, "mean_absolute_difference_in_changes_between_members_as_percent_of_their_mean_size": 13.3}, "HSE06 against r²SCAN+rVV10": {"on_each_member's_sign": {"agree": 3, "disagree": 0}, "on_each_pair's_order": {"agree": 3, "disagree": 0}, "mean_difference": 1.1, "mean_absolute_difference_as_percent_of_the_mean_size": 28.8, "mean_absolute_difference_in_changes_between_members_as_percent_of_their_mean_size": 13.3}}}, {"quantity": "the barrier to uniform reversal by the tetragonal structure, in meV per formula unit"}, {"quantity": "the barrier to uniform reversal across the cation planes, in meV per formula unit"}, {"quantity": "the barrier on the lowest free path found, in meV per formula unit"}, {"quantity": "the polarisation that reverses by the tetragonal structure, in μC/cm²", "methods_and_checks": ["DFT, from structures that the learned potential PET-MAD proposed. Each semilocal functional has its own relaxations, and any other method is a single point on those of r²SCAN+rVV10. A film is a bulk cell, strained from its own composition's stress-free polar phase. The nearest checks against measurements follow, for r²SCAN+rVV10. The polarisation by the tetragonal route, against spontaneous ones inferred from Y-doped HfO2 films: 12% off on 3 values (mark 20%). This met our marks. That polarisation, against √3 times the remanent one of (111) HfO2 films with Ce, Y or Zr: 2.1 times as large on 5 values (mark 20%); the changes are 46% off; 2 of 2 go the right way. This missed our marks. A remanent value counts only the part of a film that is polar and switches."], "members": [{"member": "Hf0.5Zr0.5O2", "r²SCAN+rVV10": 45.4, "r²SCAN": 43.1, "PBEsol": 46.0, "LDA": 48.5}, {"member": "HfO2", "r²SCAN+rVV10": 45.9, "r²SCAN": 43.7, "PBEsol": 46.3, "LDA": 49.0}, {"member": "ZrO2", "r²SCAN+rVV10": 44.7, "r²SCAN": 42.7, "PBEsol": 45.8, "LDA": 47.8}], "agreement": {"margin": 0.3, "all methods": {"on_each_member's_sign": {"agree": 3, "disagree": 0}, "on_each_pair's_order": {"agree": 1, "disagree": 0, "too_close_to_tell": 2}}, "r²SCAN against r²SCAN+rVV10": {"on_each_member's_sign": {"agree": 3, "disagree": 0}, "on_each_pair's_order": {"agree": 3, "disagree": 0}, "mean_difference": -2.17, "mean_absolute_difference_as_percent_of_the_mean_size": 4.8, "mean_absolute_difference_in_changes_between_members_as_percent_of_their_mean_size": 25.0}, "PBEsol against r²SCAN+rVV10": {"on_each_member's_sign": {"agree": 3, "disagree": 0}, "on_each_pair's_order": {"agree": 1, "disagree": 0, "too_close_to_tell": 2}, "mean_difference": 0.7, "mean_absolute_difference_as_percent_of_the_mean_size": 1.5, "mean_absolute_difference_in_changes_between_members_as_percent_of_their_mean_size": 58.3}, "LDA against r²SCAN+rVV10": {"on_each_member's_sign": {"agree": 3, "disagree": 0}, "on_each_pair's_order": {"agree": 3, "disagree": 0}, "mean_difference": 3.1, "mean_absolute_difference_as_percent_of_the_mean_size": 6.8, "mean_absolute_difference_in_changes_between_members_as_percent_of_their_mean_size": 0.0}}}, {"quantity": "the polarisation that reverses across the cation planes, in μC/cm²", "methods_and_checks": ["DFT, from structures that the learned potential PET-MAD proposed. Each semilocal functional has its own relaxations, and any other method is a single point on those of r²SCAN+rVV10. A film is a bulk cell, strained from its own composition's stress-free polar phase. The nearest checks against measurements follow, for r²SCAN+rVV10. The polarisation by the tetragonal route, against spontaneous ones inferred from Y-doped HfO2 films: 12% off on 3 values (mark 20%). This met our marks. That polarisation, against √3 times the remanent one of (111) HfO2 films with Ce, Y or Zr: 2.1 times as large on 5 values (mark 20%); the changes are 46% off; 2 of 2 go the right way. This missed our marks. A remanent value counts only the part of a film that is polar and switches."], "members": [{"member": "Hf0.5Zr0.5O2", "r²SCAN+rVV10": 67.2, "r²SCAN": 69.0, "PBEsol": 67.1, "LDA": 66.4}, {"member": "HfO2", "r²SCAN+rVV10": 67.9, "r²SCAN": 69.6, "PBEsol": 67.8, "LDA": 67.0}, {"member": "ZrO2", "r²SCAN+rVV10": 68.4, "r²SCAN": 69.8, "PBEsol": 68.0, "LDA": 67.8}], "agreement": {"margin": 0.3, "all methods": {"on_each_member's_sign": {"agree": 3, "disagree": 0}, "on_each_pair's_order": {"agree": 2, "disagree": 0, "too_close_to_tell": 1}}, "r²SCAN against r²SCAN+rVV10": {"on_each_member's_sign": {"agree": 3, "disagree": 0}, "on_each_pair's_order": {"agree": 2, "disagree": 0, "too_close_to_tell": 1}, "mean_difference": 1.63, "mean_absolute_difference_as_percent_of_the_mean_size": 2.4, "mean_absolute_difference_in_changes_between_members_as_percent_of_their_mean_size": 33.3}, "PBEsol against r²SCAN+rVV10": {"on_each_member's_sign": {"agree": 3, "disagree": 0}, "on_each_pair's_order": {"agree": 2, "disagree": 0, "too_close_to_tell": 1}, "mean_difference": -0.2, "mean_absolute_difference_as_percent_of_the_mean_size": 0.3, "mean_absolute_difference_in_changes_between_members_as_percent_of_their_mean_size": 25.0}, "LDA against r²SCAN+rVV10": {"on_each_member's_sign": {"agree": 3, "disagree": 0}, "on_each_pair's_order": {"agree": 3, "disagree": 0}, "mean_difference": -0.767, "mean_absolute_difference_as_percent_of_the_mean_size": 1.1, "mean_absolute_difference_in_changes_between_members_as_percent_of_their_mean_size": 25.0}}}]}